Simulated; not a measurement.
{"series": "The (22-43)[1-100] symmetric tilt boundary in hcp crystals", "what_changes": "the crystal", "about": "These values are gathered from the members' own records, and the series may have further members that aren't given here. A pair of members is compared in the methods that have both. The methods disagree on it if two put it in opposite orders, each by more than any stated margin, and it's otherwise too close to tell if one is within that margin. Signs are counted likewise. A percentage is null where the mean size is within the margin. Agreement between methods doesn't show that they're right.", "quantities": [{"quantity": "the boundary's energy, in J/m²", "methods_and_checks": [{"for": ["Co"], "about": "DFT at 0 K in the DFT code, on the lowest form that a search with potentials found, but for any that was set aside. The parted faces keep the boundary's repeat, with no larger reconstruction, and may keep part of the boundary. This sort missed its lab check, of clean boundaries in metals. The median of three of our higher-energy boundaries stood for a polycrystal. The energies were measured hot, and ours are at 0 K. Works of separation are unchecked."}, {"for": ["Hf", "Os", "Re", "Ru", "Ti", "Zr"], "about": "DFT at 0 K in the DFT code, on the lowest form that a search with potentials found, but for any that was set aside. r²SCAN relaxed it, and PBEsol and RPBE are single points, scaled to their own bulk volumes. The parted faces keep the boundary's repeat, with no larger reconstruction, and may keep part of the boundary. This sort missed its lab check, of clean boundaries in metals. The median of three of our higher-energy boundaries stood for a polycrystal. The energies were measured hot, and ours are at 0 K. Works of separation are unchecked."}], "members": [{"member": "Co"}, {"member": "Hf", "r²SCAN": 0.876, "PBEsol": 0.822, "RPBE": 0.81}, {"member": "Os", "r²SCAN": 2.683, "PBEsol": 2.785, "RPBE": 2.468}, {"member": "Re", "note": "The grains are distorted even in their middles (an atom's neighbours lie up to 0.14 Å from their places), so the two boundaries interact. ", "r²SCAN": 1.579, "PBEsol": 1.736, "RPBE": 1.536}, {"member": "Ru", "note": "With all its atoms free, the cleaved cell's thin grains or its second boundary changed, and r²SCAN's work of separation was 4.90 J/m². So the half of it around that boundary was held, which can leave the work a few per cent high.", "r²SCAN": 2.12, "PBEsol": 2.248, "RPBE": 1.931}, {"member": "Ti", "note": "In our r²SCAN single points the ω phase lies about 15 meV an atom below hcp, so an ω-like core would be favoured. 63% of the cell's atoms fit neither grain, so this is a wide layer, perhaps of another phase, whose energy needn't be a sharp boundary's and may depend on the cell.", "r²SCAN": 0.655, "PBEsol": 0.649, "RPBE": 0.643}, {"member": "Zr", "note": "In our r²SCAN single points the ω phase lies about 15 meV an atom below hcp, so an ω-like core would be favoured. The grains are distorted even in their middles (an atom's neighbours lie up to 0.16 Å from their places), so the two boundaries interact. 50% of the cell's atoms fit neither grain, so this is a wide layer, perhaps of another phase, whose energy needn't be a sharp boundary's and may depend on the cell.", "r²SCAN": 0.611, "PBEsol": 0.55, "RPBE": 0.573}]}, {"quantity": "the work of separation, in J/m²", "methods_and_checks": [{"for": ["Co"], "about": "DFT at 0 K in the DFT code, on the lowest form that a search with potentials found, but for any that was set aside. The parted faces keep the boundary's repeat, with no larger reconstruction, and may keep part of the boundary. This sort missed its lab check, of clean boundaries in metals. The median of three of our higher-energy boundaries stood for a polycrystal. The energies were measured hot, and ours are at 0 K. Works of separation are unchecked."}, {"for": ["Hf", "Os", "Re", "Ru", "Ti", "Zr"], "about": "DFT at 0 K in the DFT code, on the lowest form that a search with potentials found, but for any that was set aside. r²SCAN relaxed it, and PBEsol and RPBE are single points, scaled to their own bulk volumes. The parted faces keep the boundary's repeat, with no larger reconstruction, and may keep part of the boundary. This sort missed its lab check, of clean boundaries in metals. The median of three of our higher-energy boundaries stood for a polycrystal. The energies were measured hot, and ours are at 0 K. Works of separation are unchecked."}], "members": [{"member": "Co"}, {"member": "Hf", "r²SCAN": 3.41, "PBEsol": 3.45, "RPBE": 2.86}, {"member": "Os", "r²SCAN": 5.7, "PBEsol": 6.01, "RPBE": 4.86}, {"member": "Re", "note": "The grains are distorted even in their middles (an atom's neighbours lie up to 0.14 Å from their places), so the two boundaries interact. ", "r²SCAN": 5.9, "PBEsol": 6.21, "RPBE": 5.1}, {"member": "Ru", "note": "With all its atoms free, the cleaved cell's thin grains or its second boundary changed, and r²SCAN's work of separation was 4.90 J/m². So the half of it around that boundary was held, which can leave the work a few per cent high.", "r²SCAN": 4.9, "PBEsol": 5.28, "RPBE": 4.1}, {"member": "Ti", "note": "In our r²SCAN single points the ω phase lies about 15 meV an atom below hcp, so an ω-like core would be favoured. 63% of the cell's atoms fit neither grain, so this is a wide layer, perhaps of another phase, whose energy needn't be a sharp boundary's and may depend on the cell.", "r²SCAN": 3.6, "PBEsol": 3.92, "RPBE": 3.19}, {"member": "Zr", "note": "In our r²SCAN single points the ω phase lies about 15 meV an atom below hcp, so an ω-like core would be favoured. The grains are distorted even in their middles (an atom's neighbours lie up to 0.16 Å from their places), so the two boundaries interact. 50% of the cell's atoms fit neither grain, so this is a wide layer, perhaps of another phase, whose energy needn't be a sharp boundary's and may depend on the cell.", "r²SCAN": 3.11, "PBEsol": 3.28, "RPBE": 2.68}]}, {"quantity": "the excess volume, in Å³/Å²", "methods_and_checks": [{"for": ["Co"], "about": "DFT at 0 K in the DFT code, on the lowest form that a search with potentials found, but for any that was set aside. The parted faces keep the boundary's repeat, with no larger reconstruction, and may keep part of the boundary. This sort missed its lab check, of clean boundaries in metals. The median of three of our higher-energy boundaries stood for a polycrystal. The energies were measured hot, and ours are at 0 K. Works of separation are unchecked."}, {"for": ["Hf", "Os", "Re", "Ru", "Ti", "Zr"], "about": "DFT at 0 K in the DFT code, on the lowest form that a search with potentials found, but for any that was set aside. r²SCAN relaxed it, and PBEsol and RPBE are single points, scaled to their own bulk volumes. The parted faces keep the boundary's repeat, with no larger reconstruction, and may keep part of the boundary. This sort missed its lab check, of clean boundaries in metals. The median of three of our higher-energy boundaries stood for a polycrystal. The energies were measured hot, and ours are at 0 K. Works of separation are unchecked."}], "members": [{"member": "Co"}, {"member": "Hf", "r²SCAN": 0.16}, {"member": "Os", "r²SCAN": 0.33}, {"member": "Re", "note": "The grains are distorted even in their middles (an atom's neighbours lie up to 0.14 Å from their places), so the two boundaries interact. ", "r²SCAN": 0.16}, {"member": "Ru", "note": "With all its atoms free, the cleaved cell's thin grains or its second boundary changed, and r²SCAN's work of separation was 4.90 J/m². So the half of it around that boundary was held, which can leave the work a few per cent high.", "r²SCAN": 0.3}, {"member": "Ti", "note": "In our r²SCAN single points the ω phase lies about 15 meV an atom below hcp, so an ω-like core would be favoured. 63% of the cell's atoms fit neither grain, so this is a wide layer, perhaps of another phase, whose energy needn't be a sharp boundary's and may depend on the cell.", "r²SCAN": 0.15}, {"member": "Zr", "note": "In our r²SCAN single points the ω phase lies about 15 meV an atom below hcp, so an ω-like core would be favoured. The grains are distorted even in their middles (an atom's neighbours lie up to 0.16 Å from their places), so the two boundaries interact. 50% of the cell's atoms fit neither grain, so this is a wide layer, perhaps of another phase, whose energy needn't be a sharp boundary's and may depend on the cell.", "r²SCAN": 0.07}]}]}